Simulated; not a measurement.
{"formula": "Zr2Ti3Co4", "space_group": "P2_1/c", "property": "relaxed structure and formation energy", "method": {"name": "r²SCAN", "program": "dft", "known_error": "On alloys and other crystals with few anions or none in our tests, it missed measured formation enthalpies by 0.05 eV per atom and volumes by 1.5% on average. Its competing phases and elements may have used any of our builds. Put on one zero, their energies agreed within 0.13 meV per atom in nine of ten, but about one magnetic run in fifty ended in another state."}, "notes": ["A learned potential took the relaxation's first steps, and DFT finished it. No distortion of lower symmetry was looked for, except any that an order of spins or orbitals brings, so the crystal may be unstable against one.", "The hull is built from a list of measured and predicted phases of these elements, in the same method. Most of those were relaxed by a learned potential and then loosely by DFT, which in a few left the potential's cell as it was.", "In our tests the cohesive energies of 22 transition metals missed by 0.4 eV per atom on average, and a compound carries its elements' errors in proportion.", "The states at the Fermi level are averaged over about 0.1 eV.", "A label such as Ti1 counts that element's sites, in the structure's order.", "The formation energy is relative to ω-Zr (lower in r²SCAN than its usual form), ω-Ti (lower in r²SCAN than its usual form) and ferromagnetic fcc Co (lower in r²SCAN than its usual form).", "Our list of phases has no other structure of this formula, so none was compared.", "r²SCAN puts the magnetic metals Cr, Fe and Co too low in energy beside many of their compounds, so one that has been made can seem unstable, most of all where that element is among its competing phases. In our tests, the formation energies of CoSb, Co₂P, Zr₂Co, HfCo₂, FeGe, FeSi and Cr₃Si lay about 0.1 to 0.2 eV per atom above measured ones, but those of Pt's alloys with Cr or Fe (CrPt₃, FePt, FePt₃ and Fe₃Pt) lay about as far below."], "structure": {"cell": {"a": 6.02, "b": 7.083, "c": 6.773, "beta": 111.55}, "sites": [["Zr", "4e", 0.3388, 0.1943, 0.43], ["Ti", "2a", 0, 0, 0], ["Ti", "4e", 0.2229, 0.5944, 0.2062], ["Co", "4e", 0.1105, 0.6509, 0.853], ["Co", "4e", 0.3903, 0.5629, 0.6347]], "relaxed_in": "r²SCAN", "before_relaxation": {"source": "a calculated one from the Alexandria database", "space_group": "P2_1/c", "cell": {"a": 6.061, "b": 7.126, "c": 6.805, "beta": 111.35}, "sites": [["Zr", "4e", 0.337, 0.1939, 0.4306], ["Ti", "2a", 0, 0, 0], ["Ti", "4e", 0.2238, 0.5934, 0.2065], ["Co", "4e", 0.1074, 0.651, 0.8517], ["Co", "4e", 0.3921, 0.5629, 0.6362]]}}, "values": {"formation_energy_eV_per_atom": -0.208, "energy_above_hull_meV_per_atom": 135, "cohesive_energy_eV_per_atom": 5.13, "band_gap_eV": 0.0, "states_at_fermi_level_per_eV_per_atom": 0.8, "unenhanced_sommerfeld_coefficient_mJ_per_K2_per_mol_of_atoms": 1.88, "density_g_per_cm3": 6.95, "volume_Å3_per_atom": 14.92, "magnetic_order": "none", "dimensions_of_bonding": 3, "is_polar": false, "nearest_neighbours_Å": {"Ti–Co": 2.23, "Zr–Co": 2.52}, "neighbours": {"Zr": "7 Co at 2.52 to 3.11 Å, 7 Ti at 3.02 to 3.24 Å and 3 Zr (1 at 3.30 and 2 at 3.48 Å)", "Ti1": "6 Co (2 at 2.23, 2 at 2.48 and 2 at 2.83 Å), 2 Ti at 2.86 Å and 4 Zr (2 at 3.13 and 2 at 3.19 Å)", "Ti2": "6 Co at 2.27 to 2.74 Å, 1 Ti at 2.86 Å and 5 Zr at 3.02 to 3.24 Å", "Co1": "5 Ti at 2.27 to 2.83 Å, 2 Co at 2.69 and 2.87 Å and 3 Zr (1 at 2.76, 1 at 2.90 and 1 at 3.11 Å)", "Co2": "4 Ti at 2.23 to 2.74 Å, 4 Zr at 2.52 to 2.95 Å and 3 Co (1 at 2.69, 1 at 2.76 and 1 at 2.87 Å)"}, "lowest_mixture_of_other_formulas": [{"formula": "TiCo", "space_group": "Pm-3m", "share_of_atoms": 0.667, "formation_energy_eV_per_atom": -0.408, "structure_is_from": "the Materials Project"}, {"formula": "ZrCo", "space_group": "Pm-3m", "share_of_atoms": 0.222, "formation_energy_eV_per_atom": -0.318, "structure_is_from": "the Materials Project"}, {"formula": "Zr", "share_of_atoms": 0.111}], "energy_above_that_mixture_meV_per_atom": 135}, "notes_on_the_results": {"notes": ["No lower state came from starting with parallel or opposed spins."]}, "run_times": {"relaxation_and_ground_state": ["The learned potential PET-OMat, first guess at the structure, which DFT may not use (18 atoms): 9 s on 4 vCPUs (Intel Xeon).", "r²SCAN single point (18 atoms, 40 k-points, spin-polarised): 40 s on 4 vCPUs (Intel Xeon).", "r²SCAN single point, 16 runs: from 5 s (18 atoms, 120 k-points, light settings) to 66 s (18 atoms, 120 k-points, spin-polarised, light settings) on 16 vCPUs, summing to 7.1 min.", "r²SCAN relaxation (18 atoms, 144 k-points, 6 steps): 27 s on 16 vCPUs (AMD EPYC).", "r²SCAN single point with band energies (18 atoms, 180 k-points, bands at 256 k-points): 37 s on 16 vCPUs (Intel Xeon).", "Together these used 2.2 vCPU-hours."]}}